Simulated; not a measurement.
{"formula": "InTe", "space_group": "P6_3/mmc", "property": "relaxed structure and formation energy", "method": {"name": "r²SCAN+rVV10", "program": "dft", "known_error": "On layered crystals in our tests, it missed measured formation enthalpies by 0.08 eV per atom and volumes by 1.9% on average. Its competing phases and elements may have used any of our builds. Put on one zero, their energies agreed within 0.13 meV per atom in nine of ten, but about one magnetic run in fifty ended in another state."}, "notes": ["A learned potential took the relaxation's first steps, and DFT finished it. No distortion of lower symmetry was looked for, except any that an order of spins or orbitals brings, so the crystal may be unstable against one.", "The values with spin–orbit coupling rest on a further run, with no atom moved. All the others leave it out.", "The hull is built from a list of measured and predicted phases of these elements, in the same method. Most of those were relaxed by a learned potential and then loosely by DFT, which in a few left the potential's cell as it was.", "The formation energy is relative to fcc In and trigonal Te.", "Without spin–orbit coupling, a narrow gap in r²SCAN+rVV10 of a compound of Sb, Te, Hg or Tl can be too wide as well as too narrow.", "With spin–orbit coupling a gap in r²SCAN+rVV10 is usually too narrow, so it needn't be nearer the real one than the gap without."], "caution": "Some of these results are doubtful; see the notes after them.", "structure": {"cell": {"a": 4.307, "c": 17.887}, "sites": [["In", "4f", "1/3", "2/3", 0.1723], ["Te", "4f", "1/3", "2/3", 0.595]], "relaxed_in": "r²SCAN+rVV10", "before_relaxation": {"source": "a calculated one from the Alexandria database", "space_group": "P6_3/mmc", "cell": {"a": 4.379, "c": 18.717}, "sites": [["In", "4f", "1/3", "2/3", 0.1746], ["Te", "4f", "1/3", "2/3", 0.6005]]}}, "values": {"formation_energy_eV_per_atom": -0.438, "energy_above_hull_meV_per_atom": 0, "cohesive_energy_eV_per_atom": 3.01, "band_gap_eV": 0.67, "gap_is_direct": false, "least_direct_gap_eV": 0.82, "density_g_per_cm3": 5.6, "volume_Å3_per_atom": 35.92, "magnetic_order": "none", "formation_energy_with_spin_orbit_eV_per_atom": -0.434, "band_gap_with_spin_orbit_eV": 0.56, "least_direct_gap_with_spin_orbit_eV": 0.73, "dimensions_of_bonding": 2, "is_polar": false, "nearest_neighbours_Å": {"In–In": 2.78, "In–Te": 2.85}, "neighbours": {"In": "1 In at 2.78 Å and 3 Te at 2.85 Å [InTe₃, with angles of 98°]", "Te": "3 In at 2.85 Å"}, "lowest_mixture_of_other_formulas": [{"formula": "In4Te3", "space_group": "Pnnm", "share_of_atoms": 0.553, "formation_energy_eV_per_atom": -0.377, "structure_is_from": "the Materials Project"}, {"formula": "In7Te10", "space_group": "R32", "share_of_atoms": 0.447, "formation_energy_eV_per_atom": -0.424, "structure_is_from": "the Materials Project"}], "energy_above_that_mixture_meV_per_atom": -40}, "measured": ["Measured on InTe (P63/mmc): band gap 2.1 eV (film, 1 layer, scanning tunnelling spectroscopy).", "Measured on InTe (P63/mmc): band gap 1.8 eV (film, 2 layers, scanning tunnelling spectroscopy).", "Measured on InTe (I4/mcm): density 6.29 g/cm³ (298 K).", "Measured on InTe (I4/mcm): formation enthalpy -17.2 kcal/mol, or -0.373 eV/atom (298 K).", "Measured on InTe (I4/mcm): formation enthalpy -17.2 kcal/mol (298 K).", "Measured on InTe (Fm-3m): volume 29.22 Å³/atom (diffraction)."], "notes_on_the_results": {"notes": ["With a gap as narrow as this crystal's, r²SCAN+rVV10 can put the wrong valley lowest, as it does in Ge.", "Through its 3 Te, In shares corners with 6 In (In–Te–In 98°).", "The strongest bonds, judged by their lengths, form layers, and the shortest contact between those is Te–Te at 4.21 Å.", "Another structure of this formula, one built by analogy with a form of InSe, in space group R3m, is level with the crystal, and has nearly the same volume.", "The relaxed crystal is itself among the listed phases, one built by analogy with a form of InSe.", "No moments survive from a start with parallel spins.", "The band gap is indirect, from Γ to M. The least direct gap lies at Γ."]}, "run_times": {"relaxation_and_ground_state": ["The learned potential PET-MAD, first guess at the structure, which DFT may not use (8 atoms): 8 s on 4 vCPUs (AMD EPYC).", "r²SCAN+rVV10 single point, 2 runs (8 atoms): 8 s (72 k-points) and 14 s (54 k-points, spin-polarised) on 4 vCPUs (AMD EPYC).", "r²SCAN+rVV10 relaxation (8 atoms, 98 k-points, 7 steps): 25 s on 4 vCPUs (AMD EPYC).", "r²SCAN+rVV10 relaxation (8 atoms, 243 k-points, 5 steps): 12 s on 16 vCPUs (AMD EPYC).", "r²SCAN+rVV10 single point with band energies (8 atoms, 98 k-points, bands at 63 k-points): 9 s on 16 vCPUs (AMD EPYC).", "r²SCAN+rVV10 single point with band energies (8 atoms, 98 k-points, bands at 18 k-points): 10 s on 4 vCPUs (AMD EPYC).", "r²SCAN+rVV10+SOC single point with band energies, 2 runs (8 atoms, 72 k-points): 10 s (bands at 9 k-points) and 10 s (with a search for the band edges over many further k-points) on 16 vCPUs (AMD EPYC).", "Together these used 15 vCPU-minutes."]}}